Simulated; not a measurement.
{"material": "amorphous SiO₂/largely crystalline HfO₂ with an oxide layer of 75% Mo and 25% In", "family": "dipole layers between amorphous silica and largely crystalline hafnia", "design": {"dopant": "Mo", "codopant": "In", "share": 25}, "added_cations_1e14_per_cm2": {"In": 1.81, "Mo": 5.44}, "method": "Learned potentials made this structure. NEP89 quenched the two films, and PET-MAD relaxed them, and then, with every mass set to 25 u, melted the middle of the stack at 5000 K, held it at 3200 K for 4.5 ps, cooled it to 1400 K in 9 ps and then to 100 K, and relaxed it. r²SCAN at 500 eV (PAW, Γ point, dipole correction) then relaxed it for up to 12 steps, towards 0.12 eV/Å. Atoms tagged 0 stayed where the potentials put them, and those tagged 2 moved as one body. The undoped stacks' and crystalline oxides' values were calculated beforehand in the DFT code, with the same PAW files. A threshold shift is the vacuum step of a blank, which is the same stack with a layer of HfO₂, less this stack's.", "check_against_measurements": "This method missed its check: for six elements, differences between mean shifts were 0.32 V off, where 0.25 was allowed and predicting no change gives 0.44. That supports a large change's direction, and not its size. The other quantities are unchecked. No measured shift was compared for In. No measured shift was compared for Mo.", "limits": "There is no silicon channel, gate metal or fixed charge, and the layer was put at the interface by hand. The potentials have no explicit long-range electrostatics. PET-MAD's energies favour large dipoles more than r²SCAN's do, so it probably exaggerates differences between layers. The slab's free faces can set its gap. The melt's height is fixed by an assumed volume for each oxide, which the added thickness mostly repeats.", "note": "This is one small glass. Its step scatters from glass to glass by 0.6 to 1.2 V, depending on the layer, so only the mean of many is a prediction. A state's shares are as the DFT code divides it among the atoms, and another division would give other shares.", "zero_of_the_shifts": "The blank only adds HfO₂ to HfO₂, which should shift nothing, yet its vacuum step lies 0.26 ± 0.05 V from that of the stack with no layer, for an unknown cause. So the zero of these shifts is unsure by about that much, and those from the blank were mostly more negative than the measured ones.", "threshold_shift_of_all_cells_V": {"mean": -0.289, "standard_error": 0.073, "cells": 125, "mean_from_the_stack_with_no_layer": -0.028}, "r2SCAN": {"vacuum_step_hafnia_less_silica_eV": -0.48, "slab_gap_eV": 1.928, "highest_filled_state_shares": {"Si": 0.0, "O": 0.95, "Hf": 0.05, "Mo": 0.0, "In": 0.0}, "lowest_empty_state_shares": {"Si": 0.01, "O": 0.41, "Hf": 0.03, "Mo": 0.55, "In": 0.01}, "threshold_shift_V": -1.612, "largest_force_left_eV_per_angstrom": 0.338, "dopants": {"In": {"effective_coordination_number": 4.0, "oxygen_bond_angstrom": 2.041, "share_of_its_oxygens_on_Si": 0.38, "share_of_its_oxygens_on_Hf": 0.5}, "Mo": {"effective_coordination_number": 4.2, "oxygen_bond_angstrom": 1.798, "share_of_its_oxygens_on_Si": 0.23, "share_of_its_oxygens_on_Hf": 0.58}}, "Si_O_Si_bridges": 42, "oxygens_on_one_Si": 12, "O_O_bonds": 0}, "structure_from_the_learned_potentials": {"cell_angstrom": [10.5, 10.5, 30.0], "elements": "Si O Si Si Si O O O O Si O O Si O O O O O Si O O Si O O Si Si O Si O Si O O O O Si O O Si O Si O O O Si Si O Si Si Si O Si O O O Si O O O O O O O O Si O O O O O Si O O O Hf Hf Hf Hf Hf Hf O Hf O Hf O O O O O Hf Hf O O O O Hf O O O Hf O O O O O Hf O O O O Hf Hf Hf Hf O O O O O O O O Hf O Hf O O O Hf O O O O Hf O O O O Hf O Hf O O Hf O O O O O Mo O O Mo O In O O In O O O O O O O O O O Mo Mo O O Mo Mo", "tags": "11110110001110111110001100100110001001000111100100111100011001000011011112122121111121212221122221111212121121221211221111211221112211222222122211111111111111111111111111111", "positions_angstrom": [[9.674, 8.895, 11.374], [8.274, 9.855, 11.573], [5.829, 5.122, 14.168], [2.134, 7.001, 9.205], [8.864, 7.868, 6.189], [9.623, 2.347, 12.882], [1.192, 5.687, 9.369], [5.533, 2.681, 6.526], [7.373, 4.471, 5.886], [2.384, 2.802, 8.742], [2.121, 7.788, 10.629], [9.427, 4.227, 10.069], [4.846, 5.504, 11.608], [10.433, 10.126, 8.417], [5.973, 0.536, 10.215], [8.781, 1.341, 9.567], [9.346, 7.965, 10.073], [3.381, 1.672, 9.528], [7.975, 7.587, 9.269], [9.747, 3.645, 5.238], [7.304, 3.575, 8.331], [9.928, 2.061, 5.618], [6.173, 5.43, 12.579], [0.754, 4.92, 11.779], [4.35, 5.27, 8.646], [6.373, 3.944, 7.037], [1.169, 3.069, 9.795], [0.784, 9.171, 7.405], [3.167, 4.187, 8.527], [0.514, 4.51, 10.232], [5.315, 3.56, 14.198], [6.188, 0.344, 5.508], [8.029, 0.079, 7.353], [1.421, 7.861, 8.091], [9.106, 2.162, 14.39], [2.064, 2.247, 7.279], [4.922, 0.519, 7.86], [4.046, 3.069, 13.322], [10.311, 8.581, 6.268], [8.949, 4.845, 6.019], [3.718, 6.763, 8.726], [3.963, 9.505, 9.972], [1.729, 2.957, 17.519], [8.438, 4.636, 8.854], [4.515, 0.465, 9.415], [1.906, 10.106, 6.722], [2.13, 1.106, 6.145], [6.708, 9.8, 11.014], [5.07, 1.144, 6.36], [5.334, 5.141, 7.378], [4.48, 10.422, 13.079], [5.847, 9.795, 12.418], [5.114, 5.05, 10.072], [7.704, 5.992, 9.377], [7.746, 10.481, 5.747], [3.649, 1.097, 5.562], [9.071, 6.394, 5.514], [0.77, 7.769, 17.18], [3.852, 4.249, 12.181], [9.815, 1.931, 7.247], [0.899, 1.515, 5.147], [4.238, 1.527, 12.77], [9.45, 4.824, 7.576], [9.256, 0.728, 8.186], [8.181, 7.773, 7.674], [7.981, 8.925, 5.308], [4.358, 7.087, 11.544], [6.64, 5.507, 15.472], [8.751, 1.072, 5.03], [3.503, 8.456, 11.171], [6.795, 8.485, 10.003], [0.104, 2.468, 15.253], [6.131, 8.822, 20.303], [7.067, 9.137, 24.541], [4.796, 8.437, 18.852], [8.817, 6.553, 23.442], [5.315, 1.301, 23.439], [3.572, 5.604, 20.782], [5.315, 6.55, 23.443], [2.087, 4.124, 20.594], [7.327, 7.192, 20.457], [8.941, 6.234, 21.253], [8.731, 2.387, 19.301], [3.101, 5.437, 16.641], [1.814, 10.432, 24.91], [5.944, 3.849, 17.347], [0.07, 5.144, 22.962], [1.78, 6.478, 21.359], [0.066, 9.14, 24.541], [1.815, 6.551, 23.446], [0.063, 10.393, 22.957], [10.284, 3.29, 20.311], [8.406, 2.179, 17.235], [3.564, 10.388, 22.955], [0.066, 3.887, 24.543], [7.067, 2.414, 23.151], [1.814, 2.738, 24.967], [5.432, 6.428, 21.305], [4.931, 5.541, 17.839], [8.527, 8.991, 20.975], [8.43, 4.259, 18.606], [8.817, 7.988, 24.968], [4.324, 1.748, 16.768], [5.315, 10.43, 24.912], [7.072, 0.104, 20.645], [0.067, 7.67, 23.151], [9.354, 5.688, 16.474], [3.633, 2.177, 20.052], [8.814, 10.43, 24.916], [1.123, 9.74, 18.001], [8.817, 1.302, 23.441], [3.566, 9.137, 24.54], [10.177, 10.094, 20.872], [1.816, 7.991, 24.97], [5.182, 0.726, 21.348], [0.475, 5.644, 18.893], [7.068, 10.387, 22.956], [3.565, 7.663, 23.154], [8.738, 7.417, 18.7], [3.365, 9.38, 17.341], [4.754, 7.447, 16.634], [1.56, 2.394, 19.64], [0.066, 2.421, 23.148], [8.271, 0.251, 16.836], [3.644, 6.809, 19.083], [7.067, 7.664, 23.152], [8.813, 5.179, 24.913], [7.852, 4.184, 16.665], [8.817, 1.122, 21.284], [2.405, 0.541, 18.958], [5.316, 2.738, 24.966], [3.562, 5.136, 22.96], [0.24, 5.189, 20.882], [4.535, 4.443, 19.418], [7.064, 5.138, 22.958], [3.565, 2.414, 23.152], [5.314, 5.179, 24.915], [3.565, 3.886, 24.543], [8.818, 2.738, 24.969], [1.813, 1.303, 23.438], [4.423, 6.093, 14.179], [5.316, 7.989, 24.966], [7.066, 3.885, 24.541], [1.816, 5.18, 24.922], [3.478, 9.116, 20.336], [2.473, 8.117, 15.085], [10.04, 10.054, 16.907], [0.304, 10.018, 11.315], [1.766, 2.351, 15.847], [1.991, 0.666, 16.013], [10.495, 0.985, 19.223], [0.069, 6.093, 13.075], [6.235, 6.84, 18.686], [5.273, 2.5, 18.828], [2.782, 2.997, 14.413], [6.243, 9.99, 16.686], [9.765, 1.253, 11.275], [8.193, 3.36, 14.877], [10.07, 7.83, 12.554], [4.45, 10.303, 14.714], [0.636, 8.882, 19.66], [7.983, 0.176, 18.845], [1.213, 5.978, 14.345], [9.126, 5.455, 13.605], [1.774, 0.964, 21.306], [3.339, 9.426, 12.475], [8.53, 0.742, 14.843], [4.543, 0.031, 16.577], [3.461, 6.827, 15.543], [4.993, 0.162, 18.834], [6.881, 2.192, 20.028], [3.51, 0.359, 20.629], [10.039, 6.656, 17.801]]}, "structure_after_r2SCAN": {"cell_angstrom": [10.5, 10.5, 30.0], "elements": "Si O Si Si Si O O O O Si O O Si O O O O O Si O O Si O O Si Si O Si O Si O O O O Si O O Si O Si O O O Si Si O Si Si Si O Si O O O Si O O O O O O O O Si O O O O O Si O O O Hf Hf Hf Hf Hf Hf O Hf O Hf O O O O O Hf Hf O O O O Hf O O O Hf O O O O O Hf O O O O Hf Hf Hf Hf O O O O O O O O Hf O Hf O O O Hf O O O O Hf O O O O Hf O Hf O O Hf O O O O O Mo O O Mo O In O O In O O O O O O O O O O Mo Mo O O Mo Mo", "tags": "11110110001110111110001100100110001001000111100100111100011001000011011112122121111121212221122221111212121121221211221111211221112211222222122211111111111111111111111111111", "positions_angstrom": [[9.663, 8.959, 11.367], [8.245, 9.877, 11.58], [5.683, 5.149, 14.139], [2.131, 6.989, 9.191], [8.864, 7.868, 6.189], [9.602, 2.663, 12.718], [1.18, 5.68, 9.321], [5.533, 2.681, 6.526], [7.373, 4.471, 5.886], [2.384, 2.802, 8.742], [2.104, 7.777, 10.609], [9.43, 4.22, 10.06], [4.839, 5.532, 11.57], [10.433, 10.126, 8.417], [5.952, 0.539, 10.212], [8.773, 1.329, 9.565], [9.34, 8.005, 10.077], [3.374, 1.674, 9.517], [7.979, 7.602, 9.272], [9.747, 3.645, 5.238], [7.304, 3.575, 8.331], [9.928, 2.061, 5.618], [6.135, 5.464, 12.582], [0.759, 5.014, 11.742], [4.35, 5.27, 8.646], [6.373, 3.944, 7.037], [1.178, 3.084, 9.801], [0.784, 9.171, 7.405], [3.167, 4.187, 8.527], [0.514, 4.525, 10.219], [5.193, 3.592, 14.146], [6.188, 0.344, 5.508], [8.029, 0.079, 7.353], [1.421, 7.861, 8.091], [9.168, 2.46, 14.261], [2.064, 2.247, 7.279], [4.922, 0.519, 7.86], [3.987, 3.066, 13.196], [10.311, 8.581, 6.268], [8.949, 4.845, 6.019], [3.718, 6.763, 8.726], [3.949, 9.492, 9.891], [1.673, 3.074, 17.404], [8.438, 4.639, 8.855], [4.505, 0.468, 9.408], [1.906, 10.106, 6.722], [2.13, 1.106, 6.145], [6.686, 9.802, 11.012], [5.07, 1.144, 6.36], [5.334, 5.141, 7.378], [4.427, 10.458, 13.009], [5.808, 9.784, 12.393], [5.157, 5.072, 10.043], [7.725, 6.003, 9.385], [7.746, 10.481, 5.747], [3.649, 1.097, 5.562], [9.071, 6.394, 5.514], [0.848, 7.848, 16.976], [3.831, 4.274, 12.071], [9.815, 1.931, 7.247], [0.899, 1.515, 5.147], [4.274, 1.559, 12.603], [9.45, 4.824, 7.576], [9.256, 0.728, 8.186], [8.181, 7.773, 7.674], [7.981, 8.925, 5.308], [4.364, 7.115, 11.481], [6.375, 5.557, 15.52], [8.751, 1.072, 5.03], [3.49, 8.471, 11.111], [6.793, 8.496, 9.986], [0.12, 2.899, 15.093], [6.112, 8.959, 19.82], [6.986, 9.222, 24.321], [4.674, 8.418, 18.511], [8.736, 6.638, 23.222], [5.234, 1.387, 23.22], [3.485, 5.705, 20.556], [5.234, 6.636, 23.224], [2.01, 4.232, 20.352], [7.233, 7.282, 20.188], [8.858, 6.346, 21.024], [8.664, 2.465, 19.167], [3.003, 5.463, 16.452], [1.733, 10.517, 24.691], [5.89, 3.775, 17.205], [-0.011, 5.23, 22.743], [1.692, 6.572, 21.133], [-0.015, 9.225, 24.322], [1.734, 6.637, 23.227], [-0.018, 10.479, 22.738], [10.239, 3.364, 20.116], [8.577, 2.362, 17.077], [3.483, 10.474, 22.736], [-0.015, 3.973, 24.324], [6.986, 2.5, 22.932], [1.732, 2.823, 24.748], [5.343, 6.576, 21.062], [4.869, 5.527, 17.528], [8.455, 9.09, 20.752], [8.244, 4.348, 18.556], [8.736, 8.074, 24.749], [3.895, 1.937, 16.317], [5.234, 10.515, 24.693], [7.032, 0.173, 20.457], [-0.014, 7.755, 22.932], [9.229, 5.856, 16.342], [3.544, 2.239, 19.96], [8.733, 10.516, 24.697], [1.025, 9.836, 17.758], [8.736, 1.387, 23.222], [3.485, 9.223, 24.32], [10.14, 10.158, 20.664], [1.735, 8.077, 24.75], [5.098, 0.714, 21.097], [0.318, 5.769, 18.676], [6.987, 10.473, 22.736], [3.484, 7.749, 22.935], [8.662, 7.568, 18.509], [3.349, 9.523, 17.098], [4.601, 7.502, 16.425], [1.501, 2.481, 19.437], [-0.016, 2.507, 22.929], [8.237, 0.445, 16.604], [3.542, 6.867, 18.83], [6.986, 7.75, 22.933], [8.732, 5.265, 24.694], [7.807, 4.267, 16.605], [8.806, 1.19, 21.071], [2.38, 0.596, 18.812], [5.235, 2.823, 24.746], [3.481, 5.222, 22.74], [0.147, 5.285, 20.669], [4.457, 4.544, 19.196], [6.982, 5.224, 22.738], [3.484, 2.5, 22.933], [5.233, 5.264, 24.696], [3.483, 3.972, 24.324], [8.736, 2.824, 24.75], [1.732, 1.389, 23.218], [4.286, 6.127, 14.046], [5.235, 8.074, 24.747], [6.985, 3.971, 24.322], [1.735, 5.266, 24.703], [3.523, 9.224, 20.065], [2.344, 8.192, 14.793], [9.788, 9.859, 16.839], [0.273, 10.097, 11.291], [1.733, 2.45, 15.735], [1.512, 0.765, 15.918], [10.459, 1.038, 18.987], [0.038, 6.157, 13.039], [6.134, 6.839, 18.416], [5.258, 2.637, 18.844], [2.656, 2.943, 14.153], [6.285, 10.4, 16.208], [9.722, 1.32, 11.305], [8.088, 3.519, 14.752], [10.093, 7.909, 12.548], [4.295, 10.382, 14.605], [0.611, 8.965, 19.44], [7.864, 0.427, 18.626], [1.111, 5.995, 14.367], [9.059, 5.554, 13.5], [1.635, 1.003, 21.126], [3.294, 9.473, 12.366], [8.793, 0.969, 14.687], [4.526, 0.302, 16.478], [3.276, 6.899, 15.354], [4.993, 0.497, 18.301], [6.841, 2.295, 20.026], [3.368, 0.418, 20.499], [9.986, 6.865, 17.596]]}, "run_times": ["melt and quench of 2 cells with the learned potential PET-MAD, 64 runs (173 atoms): 3,303 to 6,552 s each on 4 vCPUs (AMD EPYC).", "r²SCAN relaxation, 128 runs (173 atoms): 122 to 1,024 s each on 16 vCPUs (AMD EPYC, Intel Xeon).", "HSE06 single point, 3 runs (173 atoms): 577 to 1,211 s each on 16 vCPUs (AMD EPYC, Intel Xeon)."]}